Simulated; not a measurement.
{"material": "amorphous C₉₅H₅ at 3.186 g/cm³", "nominal_atomic_percent": {"C": 95.0, "H": 5.0}, "how_its_cells_were_made": "Learned potentials (NEPs) cooled 6 melts of about 104 atoms (starting temperature 4000 K) at 35 to 560 K/ps, at the stated density. Of several coolings of each, the amorphous one of lowest energy was annealed by the learned potential PET-MAD. The amorphous ones were 6 from NEP89. VASP, in r²SCAN+rVV10 without spin, then relaxed each glass's atoms at 0 K. Springs hindered gas molecules from forming while it was hot. The density is an input. So fast a quench leaves far more dangling bonds than a real film has, and the composition may really crystallise or unmix.", "cell": "Number 5 of 6. One cell's values scatter about the glass's.", "atoms_in_the_cell": {"C": 99, "H": 6}, "structure": {"method": "A learned potential's quench, last relaxed in r²SCAN+rVV10 by our DFT code.", "cubic_cell_side_angstrom": 8.54, "positions_angstrom": {"C": [[5.11, 6.39, 6.64], [1.98, 7.86, 4.64], [7.68, 0.65, 1.72], [0.92, 4.02, 7.27], [7.0, 3.05, 8.18], [5.55, 1.14, 3.1], [0.19, 6.22, 6.43], [2.33, 8.33, 1.74], [3.05, 2.9, 8.25], [4.91, 7.8, 6.35], [7.9, 1.83, 3.77], [4.74, 0.21, 2.33], [5.63, 2.75, 1.36], [4.13, 6.53, 1.84], [4.04, 0.05, 6.95], [7.72, 3.71, 5.46], [6.63, 5.69, 3.33], [1.52, 4.65, 0.98], [2.88, 5.64, 6.97], [7.16, 8.02, 3.55], [5.09, 4.14, 0.89], [2.41, 5.88, 0.51], [6.97, 2.8, 4.5], [1.95, 2.79, 4.61], [6.87, 8.28, 0.83], [6.97, 4.52, 7.76], [7.11, 2.95, 1.11], [7.51, 6.55, 5.47], [2.78, 3.52, 5.78], [5.25, 0.93, 4.52], [0.05, 1.08, 4.91], [6.9, 7.91, 5.04], [4.89, 7.35, 2.8], [6.02, 5.3, 0.21], [7.01, 0.84, 3.02], [2.28, 6.82, 7.68], [0.99, 1.98, 5.62], [6.35, 6.98, 2.76], [3.8, 2.96, 3.07], [3.05, 2.01, 3.83], [1.14, 5.44, 5.41], [5.32, 0.11, 0.89], [8.42, 5.07, 7.72], [4.94, 6.14, 8.12], [1.75, 6.04, 2.95], [2.11, 6.33, 4.43], [4.34, 7.32, 4.19], [3.58, 6.15, 4.64], [0.15, 4.57, 4.55], [4.0, 1.46, 6.32], [4.5, 7.35, 0.4], [7.21, 1.04, 7.26], [4.12, 4.21, 5.76], [1.81, 1.4, 6.72], [2.93, 2.36, 6.8], [2.62, 0.45, 0.36], [3.38, 4.19, 2.7], [8.29, 2.01, 1.42], [3.83, 1.16, 4.82], [3.61, 5.31, 8.21], [6.91, 6.77, 1.32], [3.51, 1.71, 0.5], [0.03, 7.8, 3.33], [5.41, 8.05, 5.04], [3.32, 7.94, 8.09], [6.28, 5.8, 5.86], [3.26, 8.42, 4.23], [5.98, 1.95, 7.7], [6.23, 1.72, 5.29], [2.62, 6.74, 1.82], [4.52, 4.99, 2.17], [1.35, 0.87, 8.12], [0.14, 2.98, 6.43], [3.2, 0.46, 2.8], [0.77, 8.44, 4.31], [1.56, 3.39, 8.54], [5.08, 1.57, 0.38], [5.26, 3.64, 6.15], [7.47, 8.34, 7.98], [1.05, 3.63, 3.56], [8.24, 6.19, 1.5], [0.38, 2.38, 2.82], [0.95, 7.23, 7.21], [7.3, 0.72, 5.73], [7.92, 5.71, 4.0], [0.3, 6.43, 2.87], [1.93, 4.64, 6.38], [5.34, 2.22, 6.4], [4.01, 3.99, 8.48], [0.62, 2.11, 0.14], [8.1, 2.26, 7.59], [1.91, 4.55, 2.58], [5.97, 3.46, 3.61], [0.26, 5.36, 0.63], [0.4, 8.23, 7.9], [5.2, 2.54, 2.78], [5.73, 4.74, 3.13], [3.94, 5.67, 5.95], [6.54, 4.43, 6.3]], "H": [[3.36, 2.03, 1.51], [1.2, 1.67, 2.84], [7.39, 3.91, 1.53], [1.28, 8.45, 1.93], [7.04, 7.5, 7.44], [5.79, 5.7, 4.9]]}}, "density": {"method": "It's an input.", "g_per_cm3": 3.19}, "pressure": {"method": "The static pressure at that density, in r²SCAN+rVV10 by our DFT code.", "known_error": "It was within 1.5 GPa of VASP's in 19 films. It depends on the quench, and isn't a prediction of a deposited film's stress.", "caution": "Some of these results are doubtful; see the notes after them.", "gpa": 11.7, "notes_on_the_results": {"caution": ["At this density the quenched network is strongly compressed, so the values below aren't those of a film that is free of stress."]}}, "thermal_conductivity": {"method": "Calculated by the harmonic theory of Allen and Feldman, in r²SCAN+rVV10 without spin, by our plane-wave PAW DFT code. That relaxed the cell's atoms again at its volume, to 0.003 eV/Å, and found its force constants by perturbation theory, at 500 eV and the k-point (¼, ¼, ¼). They were interpolated to 4×4×4 wavevectors. The long-ranged forces of the Born charges are left out in this cell, where the filled and empty levels at that k-point, which may be a defect's, lie within 0.5 eV, and the levels there are smeared by 0.05 eV. A mode's diffusivity sums its couplings to the others by the heat flux, and we gave that sum's delta function a Gaussian's standard deviation of 3.1 meV, which is four spacings of the lower half of the modes. The modes have Bose–Einstein statistics, and the structure is frozen at every temperature. Anharmonicity, the long free paths of sound waves, any electrons' heat and a film's interfaces are left out.", "known_error": "It failed its check, and can read far too low. For 17 films of silicon nitride, silicon and carbon at room temperature, it gave a median 0.7 of the measured value, and 0.4 to 1.0 for eight in ten. It told them apart no better than one constant does. Hydrogenated silicon came out at a third of the measured value, and a bulk diamond-like carbon at under a tenth. Three carbon films read 0.8 to 1.5 at room temperature, and 0.4 to 0.9 at 100 K.", "cautions": ["Some of these results are doubtful; see the notes after them."], "at_300_k_w_per_m_k": 2.36, "along_x_y_and_z_at_300_k_w_per_m_k": [2.54, 2.46, 2.08], "by_temperature_w_per_m_k": {"100 K": 0.445, "150 K": 0.907, "200 K": 1.42, "250 K": 1.92, "300 K": 2.36, "400 K": 3.05, "500 K": 3.52, "600 K": 3.83}, "notes_on_the_results": {"cautions": ["In this cell, halving or doubling the Gaussian changes the value at 300 K by 17%.", "In this cell, halving or doubling the Gaussian changes the value at 100 K by 51%."]}}, "run_times": ["r²SCAN+rVV10 relaxation, perturbation theory and Allen–Feldman sums in our DFT code (105 atoms): 316 s on 16 vCPUs (AMD EPYC)."]}